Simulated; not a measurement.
{"formula": "Ti3Pd2In3", "space_group": "Immm", "property": "orbital make-up of the electronic states", "method": {"name": "r²SCAN, with Löwdin's projections of the states", "program": "our DFT code", "known_error": "In our tests on 61 crystals, our DFT code and VASP agreed within 0.05 eV on a centre and 1 point on a share nine times in ten, but another choice of orbitals often changes a share by 10 to 60% of itself, and typically moves a centre by 0.1 eV, or by 0.3 for an early metal's d and 0.7 for a metal's p."}, "notes": ["Our DFT code projects the states on free atoms' orbitals, made orthogonal by Löwdin's method, and our own script averages over energy, so counts and shares are approximate.", "A shell's centre is the mean energy of the middle 80% of its filled states, over all its element's atoms, and its marks are the means around their 10% and 90% points. Its count includes its share of the bonds, so a formally empty shell has one too.", "Energies are from the Fermi level, and states are counted down to −12 eV, or −17 for Ti 3d, In 5s and In 5p. A shell may have gaps between its marks, so its centre is a mean and needn't be a level. Weight in a distant band can pull a mark far out, and the centre too.", "Densities of states are of both spins, and are converged to about 5%, except beside narrow peaks and in dips. Those at the Fermi level are averaged over about 0.1 eV, so beside a steep edge they take in its tail.", "The rest of the states lies in shells that aren't named, such as most elements' outer s, or in no orbital, as between the atoms. Most metals' empty p shells aren't projected on, so their neighbours' counts and shares take in part of that weight.", "These states are calculated without spin–orbit coupling, which would split In 5p.", "The remaining notes are on the crystal's structure and ground state.", "r²SCAN can give a metal moments that are too large, or that the real one lacks, and can choose the wrong order."], "values": {"filled_shells": {"Ti 3d": {"electrons_per_atom": 2.8, "centre_eV": -1.65, "lower_mark_eV": -4.4, "upper_mark_eV": -0.3}, "Pd 4d": {"electrons_per_atom": 9.3, "centre_eV": -3.45, "lower_mark_eV": -4.7, "upper_mark_eV": -1.8}, "In 5s": {"electrons_per_atom": 1.1, "centre_eV": -6.34, "lower_mark_eV": -8.7, "upper_mark_eV": -2.4}, "In 5p": {"electrons_per_atom": 2.5, "centre_eV": -3.12, "lower_mark_eV": -6.7, "upper_mark_eV": -0.7}}, "states_at_the_fermi_level_per_eV_per_atom": 0.46, "mean_states_per_eV_per_atom_in_ranges_from_the_fermi_level": {"−1.5 to 0 eV": 0.67, "−0.3 to 0 eV": 0.62, "0 to 0.3 eV": 0.43, "0 to 1.5 eV": 0.98}, "shares_at_the_fermi_level_percent": {"Ti 3d": 61, "Pd 4d": 18, "In 5p": 14, "In 5s": 1, "the rest": 6}, "states_at_the_fermi_level_per_eV_per_atom_of_its_element": {"Ti 3d": 0.75, "Pd 4d": 0.32, "In 5s": 0.009, "In 5p": 0.18}}, "structure": {"cell": {"a": 4.261, "b": 4.322, "c": 15.567}, "sites": [["Ti", "2a", 0, 0, 0], ["Ti", "4j", 0.5, 0, 0.1353], ["Pd", "4i", 0, 0, 0.2478], ["In", "2c", 0.5, 0.5, 0], ["In", "4j", 0.5, 0, 0.3633]], "relaxed_in": "r²SCAN", "starting_structure": "a calculated one from the Alexandria database"}, "ground_state": {"method": "r²SCAN", "program": "our DFT code", "energy_above_hull_meV_per_atom": 24, "magnetic_order": "antiferromagnetic"}, "notes_on_the_results": {"notes": ["Within 1.5 eV of the Fermi level the density of states, per eV and atom and averaged over about 0.1 eV, is highest (1.49) at +1.15 eV. Within 1.5 eV of the Fermi level it is lowest (0.40) at +0.10 eV.", "The remaining notes are on the crystal's structure and ground state.", "The crystal lies 24 meV per atom above another structure of this formula, one from OQMD in space group P-62m."]}, "run_times": {"this_property": ["Our DFT code, r²SCAN single point with density of states (16 atoms, 405 k-points, 2,048-point k-mesh for the density of states, spin-polarised): 5.8 min on 16 vCPUs (Intel Xeon)."]}}